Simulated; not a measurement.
{"formula": "KAg11V4O16", "space_group": "Pbca", "property": "a calculation that gave no result", "of": "relaxed structure and ground state", "method": {"name": "MS2", "program": "VASP 6.6.1", "in_general": "The crystal is relaxed with density functional theory in VASP, a plane-wave PAW code, using MS2, a meta-GGA functional, with spin. DFT starts from a learned potential's guess (PET-MAD or PET-OMat) where that lies near the starting structure, and from the starting structure too where the guess goes far. A few collinear magnetic orders are tried wherever a moment survives, and the relaxation keeps the starting symmetry unless such an order lowers it. All this is at 0 K, for perfectly ordered crystals, without zero-point energy, spin–orbit coupling, a Hubbard U or long-range dispersion forces. VASP gives the energies, forces and stresses, and our own optimiser moves the atoms and the cell, with the stress corrected for the finite cutoff. In our tests, runs on one structure settled in states up to 0.17 eV per atom apart, and volumes were up to 8% too small."}, "notes": ["Its times may leave out other runs that it had begun."], "structure": {"relaxed_in": null, "starting_structure": "a measured one from the Crystallography Open Database", "before_relaxation": {"space_group": "Pbca", "cell": {"a": 10.545, "b": 16.533, "c": 10.629}, "sites": [["K", "4a", 0, 0, 0], ["Ag", "4b", 0, 0, 0.5], ["Ag", "8c", 0.0185, 0.133, 0.2771], ["Ag", "8c", 0.0263, 0.632, 0.7862], ["Ag", "8c", 0.2149, 0.6259, 0.9903], ["Ag", "8c", 0.2156, 0.1233, 0.4781], ["Ag", "8c", 0.2449, 0.2462, 0.7547], ["V", "8c", 0.0012, 0.2316, 0.9866], ["V", "8c", 0.2405, 0.001, 0.7363], ["O", "8c", 0.0813, 0.6674, 0.421], ["O", "8c", 0.0836, 0.0002, 0.6836], ["O", "8c", 0.0892, 0.2055, 0.5844], ["O", "8c", 0.104, 0.1804, 0.8909], ["O", "8c", 0.104, 0.7136, 0.1089], ["O", "8c", 0.185, 0.0844, 0.1836], ["O", "8c", 0.1846, 0.5846, 0.6779], ["O", "8c", 0.2436, 0.0029, 0.8977]]}}, "notes_on_the_results": {"notes": ["It was stopped before it finished."]}, "run_times": {"this_calculation": ["The learned potential PET-OMat, first guess at the structure, which DFT may not use (128 atoms): 26 s on 4 vCPUs (AMD EPYC).", "VASP, MS2 single point, 2 runs (128 atoms, 4 k-points, spin-polarised, light settings): 1.9 to 2.0 h each on 16 vCPUs (Intel Xeon).", "The learned potential PET-OMat, finite-difference Hessian to precondition DFT's relaxation, 2 runs (128 atoms): 43 to 54 s each on 4 vCPUs (AMD EPYC).", "VASP, MS2 relaxation, unfinished, 2 runs (128 atoms): 46 min (4 k-points) and 5.0 h (8 k-points) on 32 vCPUs.", "Together these used 246 vCPU-hours."]}}